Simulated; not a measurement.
{"formula": "Pt3Rh2Se10", "space_group": "P-3m1", "property": "Bader charges", "method": {"name": "r²SCAN+rVV10, with Bader's analysis of the density", "program": "our DFT code", "known_error": "In our tests on over 100 crystals, our DFT code's and VASP's mean charges of an element differed by 0.01 e in the median, and by about 0.3 e at most, in perchlorates, where our DFT code's match a calculation with all the electrons."}, "notes": ["Sites are numbered by element in the order of the structure's list, and are given only where an element's atoms differ by 0.05 e or more.", "A Bader charge is not an oxidation state: in a salt it's usually smaller, and in an alloy it also counts how the atoms share the space.", "Our own script averages the atoms' charges, and gives any maximum of the density on a bond between two like atoms of a non-metal or metalloid to those atoms.", "Electrons between the atoms, as in an electride, count as an atom's unless the density has a maximum there.", "The values leave out spin–orbit coupling."], "values": {"mean_charges_e": {"Pt": 0.15, "Rh": 0.31, "Se": -0.11}, "charges_of_unlike_sites_e": {"Se1": -0.08, "Se2": -0.03, "Se3": -0.16, "Se4": -0.19, "Se5": -0.08}, "mean_basin_volumes_Å3": {"Pt": 17.8, "Rh": 15.6, "Se": 21.9}}, "structure": {"cell": {"a": 3.709, "c": 25.496}, "sites": [["Pt", "1a", 0, 0, 0], ["Pt", "2c", 0, 0, 0.2068], ["Rh", "2c", 0, 0, 0.4021], ["Se", "2d", "1/3", "2/3", 0.0513], ["Se", "2d", "1/3", "2/3", 0.2583], ["Se", "2d", "1/3", "2/3", 0.4524], ["Se", "2d", "1/3", "2/3", 0.6465], ["Se", "2d", "1/3", "2/3", 0.8444]], "relaxed_in": "r²SCAN+rVV10", "starting_structure": "a calculated one from the Materials Project"}, "ground_state": {"method": "r²SCAN+rVV10", "program": "our DFT code", "energy_above_hull_meV_per_atom": 27, "magnetic_order": "none"}, "run_times": {"this_property": ["Our DFT code, r²SCAN+rVV10 single point with Bader charges (15 atoms, 338 k-points): 18 s on 16 vCPUs (Intel Xeon)."]}}